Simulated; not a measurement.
{"formula": "OsAsSe", "space_group": "P2_1/c", "property": "Mössbauer parameters", "of": {"nucleus": "189Os"}, "method": {"name": "r²SCAN", "program": "dft", "known_error": "These runs use's own PAW data, which differ from the ground state's."}, "notes": ["The parameters are for atoms at rest. Velocities are for the γ ray of 36.2 keV. The coupling is eQVzz, for the ground level's tabulated quadrupole moment Q of +860 mb (Stone, IAEA, INDC(NDS)-0833, 2021).", "The isomer shift is against a source of ¹⁸⁹Ir, from the density at the nucleus by a straight line that is fitted to the measured shifts of 5 sites. So few sites, none of them in an alloy, make the known error itself unsure, and three of them are complex ions, which we calculated in salts of our own choice. We haven't compared this nucleus's calculated couplings with measured ones.", "Spin–orbit coupling is left out, which can move the gradients at and beside Os. In our tests it moved some heavy elements' by next to nothing, and Bi's in Bi₂Se₃ by over half."], "values": {"sites": {"Os": {"isomer_shift_mm_per_s": 0.66, "quadrupole_coupling_mm_per_s": -11.05, "Vzz_1e21_V_per_m2": -15.5, "asymmetry": 0.18, "Vzz_axis": "along its bonds to As and Se"}}}, "structure": {"cell": {"a": 6.128, "b": 6.093, "c": 6.2, "beta": 112.45}, "sites": [["Os", "4e", 0.2257, 0.0029, 0.2061], ["As", "4e", 0.3559, 0.1323, 0.6192], ["Se", "4e", 0.159, 0.6281, 0.3124]], "relaxed_in": "r²SCAN", "starting_structure": "a calculated one from the Materials Project"}, "ground_state": {"method": "r²SCAN", "program": "dft", "energy_above_hull_meV_per_atom": 23, "magnetic_order": "none"}, "notes_on_the_results": {"notes": ["By Löwdin's projections in the DFT code, Os's d orbitals hold 7.14 electrons, and dxy + dx²−y² − (dxz + dyz)/2 − dz² is −0.26, with z along the axis of Vzz. These counts move charge from anions to cations, so they compare only between sites with like neighbours, and to about 0.03 electron. A positive imbalance makes Vzz more positive, but uneven p orbitals, which aren't counted, often outweigh it.", "The remaining notes are on the crystal's structure and ground state.", "The crystal lies 23 meV per atom above another structure of this formula, one built by analogy with a form of RuAsSe, in space group P2_1.", "At its size, the gap in r²SCAN is typically 20 to 40% too narrow, by our tests, and can be under half the real one."]}, "run_times": {"this_property": ["r²SCAN single point with electric field gradients (12 atoms, 180 k-points): 50 s on 4 vCPUs (Intel Xeon).", "r²SCAN single point (12 atoms, 180 k-points): 40 s on 4 vCPUs (Intel Xeon).", "Together these used 6.0 vCPU-minutes."]}}